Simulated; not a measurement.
{"formula": "Rb2Ca3Br8", "space_group": "C2/m", "property": "spin–orbit splittings at the band edges", "method": {"name": "r²SCAN with spin–orbit coupling", "program": "dft", "known_error": "In our tests on 11 semiconductors with no atom heavier than tellurium, r²SCAN's split-off energies were typically 5% under the measured ones (in Carrier and Wei, arXiv:cond-mat/0403409), while its gaps are usually too narrow, and its spin splittings have had only one test against measurement (Sakano et al., arXiv:1205.3005)."}, "notes": ["The bands, and so the gap, were made self-consistent with spin–orbit coupling, with no atom moved.", "The crystal has an inversion, which with time reversal keeps every level twofold, so no band's spins are split.", "Coordinates of k are in the reciprocal axes of the conventional cell.", "The remaining notes are on the crystal's structure and ground state.", "The gap of a halide in r²SCAN+rVV10 is typically 25 to 35% too narrow, by our tests."], "values": {"r²SCAN_gap_without_the_coupling_eV": 5.25, "r²SCAN_gap_with_the_coupling_eV": 5.2, "valence_top_at": "zone-boundary point k = (0.5, 0.5, −0.5)", "conduction_bottom_at": "Γ", "valence_spin_splitting_meV": 0, "valence_spin_splitting_coefficient_α_eV_Å": 0, "conduction_spin_splitting_meV": 0, "conduction_spin_splitting_coefficient_α_eV_Å": 0}, "structure": {"cell": {"a": 16.316, "b": 8.558, "c": 7.377, "beta": 108.25}, "sites": [["Rb", "4i", 0.2649, 0, 0.8333], ["Ca", "2a", 0, 0, 0], ["Ca", "4h", 0, 0.2592, 0.5], ["Br", "4i", 0.1012, 0, 0.4039], ["Br", "4i", 0.3867, 0, 0.5426], ["Br", "8j", 0.103, 0.2322, 0.8949]], "relaxed_in": "r²SCAN+rVV10", "starting_structure": "a calculated one from the Alexandria database"}, "ground_state": {"method": "r²SCAN+rVV10", "program": "dft", "energy_above_hull_meV_per_atom": 30, "magnetic_order": "none"}, "notes_on_the_results": {"notes": ["Without the coupling, neither edge is a threefold level that lies clear of the other bands, so no split-off energy is given."]}, "run_times": {"this_property": ["r²SCAN single point, 2 runs (13 atoms): 7 s (24 k-points) and 21 s (84 k-points) on 4 vCPUs.", "r²SCAN single point with band energies (13 atoms, 24 k-points, bands at 65 k-points): 11 s on 16 vCPUs (AMD EPYC).", "r²SCAN single point with band energies (13 atoms, 24 k-points, bands at 27 k-points): 16 s on 4 vCPUs (AMD EPYC).", "r²SCAN+SOC single point with band energies (13 atoms, 24 k-points, with a search for the band edges over many further k-points): 25 s on 16 vCPUs (AMD EPYC).", "Together these used 13 vCPU-minutes."]}}